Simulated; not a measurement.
{"formula": "CsNaSrCl4", "space_group": "P2_1/m", "property": "spin–orbit splittings at the band edges", "method": {"name": "r²SCAN with spin–orbit coupling", "program": "dft", "known_error": "In our tests on 11 semiconductors with no atom heavier than tellurium, r²SCAN's split-off energies were typically 5% under the measured ones (in Carrier and Wei, arXiv:cond-mat/0403409), while its gaps are usually too narrow, and its spin splittings have had only one test against measurement (Sakano et al., arXiv:1205.3005)."}, "notes": ["The bands, and so the gap, were made self-consistent with spin–orbit coupling, with no atom moved.", "The crystal has an inversion, which with time reversal keeps every level twofold, so no band's spins are split.", "The remaining notes are on the crystal's structure and ground state.", "The gap of a halide in r²SCAN+rVV10 is typically 25 to 35% too narrow, by our tests."], "structure": {"cell": {"a": 7.3, "b": 7.051, "c": 8.835, "beta": 100.38}, "sites": [["Cs", "2e", 0.1645, 0.25, 0.0694], ["Na", "2e", 0.3748, 0.25, 0.6992], ["Sr", "2e", 0.8193, 0.25, 0.5445], ["Cl", "2e", 0.4279, 0.25, 0.4166], ["Cl", "2e", 0.7141, 0.25, 0.8496], ["Cl", "4f", 0.1087, -0.003, 0.7045]], "relaxed_in": "r²SCAN+rVV10", "starting_structure": "a calculated one from the Alexandria database"}, "values": {"r²SCAN_gap_without_the_coupling_eV": 5.52, "r²SCAN_gap_with_the_coupling_eV": 5.51, "valence_top_at": "Γ", "conduction_bottom_at": "Γ", "valence_spin_splitting_meV": 0, "valence_spin_splitting_coefficient_α_eV_Å": 0, "conduction_spin_splitting_meV": 0, "conduction_spin_splitting_coefficient_α_eV_Å": 0}, "ground_state": {"method": "r²SCAN+rVV10", "program": "dft", "energy_above_hull_meV_per_atom": 92, "magnetic_order": "none"}, "notes_on_the_results": {"notes": ["Without the coupling, neither edge is a threefold level that lies clear of the other bands, so no split-off energy is given."]}, "run_times": {"this_property": ["r²SCAN single point (14 atoms, 24 k-points): 11 s on 4 vCPUs (Intel Xeon).", "r²SCAN single point (14 atoms, 90 k-points): 5 s on 16 vCPUs (AMD EPYC).", "r²SCAN single point with band energies (14 atoms, 24 k-points, bands at 73 k-points): 11 s on 16 vCPUs (Intel Xeon).", "r²SCAN single point with band energies (14 atoms, 24 k-points, bands at 5 k-points): 14 s on 4 vCPUs (Intel Xeon).", "r²SCAN+SOC single point with band energies (14 atoms, 24 k-points, with a search for the band edges over many further k-points): 16 s on 16 vCPUs (Intel Xeon).", "Together these used 10 vCPU-minutes."]}}